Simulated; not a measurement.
{"formula": "TiRuSi", "space_group": "Ima2", "property": "phonon-limited electrical resistivity", "method": {"name": "An attempt at harmonic phonons and their coupling to the electrons by linear response in r²SCAN, without spin–orbit coupling", "program": "dft", "known_error": "In our tests, several metals that have been made had an imaginary phonon in PBEsol, and of the 48 that didn't, three had one in r²SCAN."}, "caution": "The crystal's structure or ground state is in some doubt; see the notes after the results.", "structure": {"cell": {"a": 7.056, "b": 11.141, "c": 6.458}, "sites": [["Ti", "4b", 0.25, 0.004, 0], ["Ti", "4b", 0.25, 0.2238, 0.3526], ["Ti", "4b", 0.25, 0.6954, 0.8797], ["Ru", "4a", 0, 0, 0.3294], ["Ru", "8c", 0.035, 0.6263, 0.2071], ["Si", "4b", 0.25, 0.031, 0.5902], ["Si", "8c", 0.0072, 0.6675, 0.5786]], "relaxed_in": "r²SCAN", "starting_structure": "a measured one from the Crystallography Open Database"}, "values": {"resistivity_300K_microohm_cm": null}, "ground_state": {"method": "r²SCAN", "program": "dft", "energy_above_hull_meV_per_atom": 0, "magnetic_order": "none"}, "notes_on_the_results": {"notes": ["No value is given. In r²SCAN it has an imaginary harmonic phonon, of 8.7i meV at Γ. The crystal may distort, or be held by its atoms' own motion, or the functional may be wrong. In that phonon, Ru has 66% of the atoms' mean square displacement and Si 29%. That displacement is 66% along a and 26% along c. Of the mean square motion between Ru and its nearest neighbours (Si), 4% is along the bonds and the rest across them. The run stops at the first phonon past about 2.5i meV, so any that it hadn't reached may be more strongly imaginary.", "The remaining notes are on the crystal's structure and ground state.", "Learned potentials relaxed some other structures of this formula and put them higher, and DFT didn't calculate them, so one may still be lower."]}, "run_times": {"this_property": ["r²SCAN single point, 2 runs (18 atoms): 10 s (32 k-points) and 72 s (384 k-points) on 4 vCPUs.", "r²SCAN relaxation (18 atoms, 144 k-points, 2 steps): 32 s on 4 vCPUs (Intel Xeon 6975P-C).", "r²SCAN DFPT electron–phonon coupling with its ground state, Boltzmann resistivity and Eliashberg equations, stopped early after an imaginary phonon (18 atoms, 243 k-points, 9-point q-mesh): 36 min on 60 vCPUs (Intel Xeon).", "Together these used 36 vCPU-hours."]}}